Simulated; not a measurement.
{"formula": "Ba12Ga6Al", "space_group": "C2/m", "property": "magnetic ground state among collinear orders", "method": {"name": "r²SCAN", "program": "dft", "known_error": "On metals with no moment on V to Ni or in an f shell in our tests, it told rightly whether a magnet has a net moment or is an antiferromagnet in 4 of 7, gave moments to 7 of 18 that have no magnetic order, and made weak magnets' moments several times too large. Its competing phases and elements may have used any of our builds. Put on one zero, their energies agreed within 0.13 meV per atom in nine of ten, but about one magnetic run in fifty ended in another state."}, "notes": ["The moments are spins alone, and a site's is that within a sphere whose radius is about 0.4 of its atom's shortest bond.", "A label such as Ba1 counts that element's sites, in the structure's order.", "The polarisation is averaged over about 0.1 eV."], "caution": "Some of these results are doubtful; see the notes after them.", "values": {"magnetic_order": "ferrimagnetic", "kind_of_order_is_decided_in_this_method": true, "net_moment_μB_per_formula_unit": 0.27, "magnetisation_T": 0.004, "site_moments_μB": {"Ba1": -0.06, "Ba2": 0.06, "Ba3": 0.04, "Ba6": 0.04, "Ba4": -0.03, "Ba13": 0.05, "Ba14": -0.03, "Ba15": 0.03, "Ba11": 0.05, "Ba12": -0.05, "Ba10": 0.05, "Ga5": 0.08, "Ga8": 0.09, "Ga6": -0.1, "Ga7": -0.09, "Ga4": -0.09, "Ga3": 0.05, "Al2": -0.36, "Al1": 0.32}, "spin_polarisation_at_fermi_level_percent": 22, "list_of_orders_from_another_structure_or_filling": [{"order": "parallel spins on Al", "energy_meV_per_magnetic_atom": 0}, {"order": "the ground state's order (spins opposed in 1/4 of the Al–Al pairs at 10.23 Å)", "energy_meV_per_magnetic_atom": 193}, {"order": "spins opposed in all of the Al–Al pairs at 10.23 Å", "energy_meV_per_magnetic_atom": 686}, {"order": "no moments", "energy_meV_per_magnetic_atom": 705}]}, "structure": {"cell": {"a": 16.67, "b": 11.887, "c": 33.205, "beta": 91.34}, "sites": [["Ba", "4i", 0.0032, 0, 0.0983], ["Ba", "4i", 0.0069, 0, 0.5978], ["Ba", "4i", 0.1924, 0, 0.5045], ["Ba", "4i", 0.1925, 0, 0.0048], ["Ba", "4i", 0.304, 0, 0.2463], ["Ba", "4i", 0.3111, 0, 0.7457], ["Ba", "4i", 0.491, 0, 0.1518], ["Ba", "4i", 0.4939, 0, 0.6526], ["Ba", "8j", 0.0971, 0.1914, 0.2008], ["Ba", "8j", 0.0991, 0.1887, 0.7014], ["Ba", "8j", 0.0987, 0.3105, 0.4508], ["Ba", "8j", 0.1, 0.3093, 0.9513], ["Ba", "8j", 0.1571, 0.1974, 0.3294], ["Ba", "8j", 0.1575, 0.301, 0.0795], ["Ba", "8j", 0.158, 0.3007, 0.5793], ["Ba", "8j", 0.1605, 0.1999, 0.8294], ["Ga", "4g", 0, 0.1034, 0], ["Ga", "4h", 0, 0.1038, 0.5], ["Ga", "4i", 0.0479, 0, 0.2779], ["Ga", "4i", 0.0494, 0, 0.7798], ["Ga", "4i", 0.1971, 0, 0.4026], ["Ga", "4i", 0.1991, 0, 0.903], ["Ga", "4i", 0.3034, 0, 0.3485], ["Ga", "4i", 0.3051, 0, 0.8472], ["Ga", "4i", 0.4523, 0, 0.4713], ["Ga", "4i", 0.4539, 0, 0.9707], ["Ga", "8j", 0.0035, 0.3958, 0.7505], ["Al", "4i", 0.2486, 0, 0.1244], ["Al", "4i", 0.2494, 0, 0.6245]], "relaxed_in": "r²SCAN", "starting_structure": "a calculated one from the Alexandria database"}, "ground_state": {"method": "r²SCAN", "program": "dft", "energy_above_hull_meV_per_atom": 69}, "notes_on_the_results": {"notes": ["By their coarse meshes of k-points, the list's energies can be several meV off.", "The runs in the list of orders had another structure, spin state or filling of the orbitals than the ground state, so their energies don't measure the coupling of its spins.", "The crystal's relaxation began in space group Im-3 with 19 atoms in the primitive cell, and didn't keep that symmetry.", "Spins are parallel out to 10.18 Å, and opposed in all of the Al1–Al2 pairs at 10.24 Å and in none of the Al1–Al1 pairs at 11.56 Å. DFT often gives a metal weak moments that the real one lacks, so this one's may not be real.", "This is the lowest state found from five collinear starts. The list's distances and energies, per Al, are from rougher runs with fewer k-points, on the structure relaxed from parallel spins. With the two compared states relaxed and with the full k-points, this state lies 6.3 meV per Al below the state whose large Al spins are parallel.", "This order ends lower than in the list, after a relaxation that strains the crystal by up to 1.6% and shifts atoms by up to 0.15 Å."]}}